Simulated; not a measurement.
{"formula": "LaNiRhSbP", "space_group": "P4/nmm", "property": "relaxed structure and formation energy", "method": {"name": "r²SCAN", "program": "dft", "known_error": "On compounds other than oxides and halides in our tests, it missed measured formation enthalpies by 0.06 eV per atom and volumes by 1.6% on average. Its competing phases and elements may have used any of our builds. Put on one zero, their energies agreed within 0.13 meV per atom in nine of ten, but about one magnetic run in fifty ended in another state."}, "notes": ["A learned potential took the relaxation's first steps, and DFT finished it. No distortion of lower symmetry was looked for, except any that an order of spins or orbitals brings, so the crystal may be unstable against one.", "The values with spin–orbit coupling rest on a further run, with no atom moved. All the others leave it out.", "The hull is built from a list of measured and predicted phases of these elements, in the same method. Most of those were relaxed by a learned potential and then loosely by DFT, which in a few left the potential's cell as it was.", "In our tests the cohesive energies of 22 transition metals missed by 0.4 eV per atom on average, and a compound carries its elements' errors in proportion.", "The states at the Fermi level are averaged over about 0.1 eV.", "Our list of phases has no other structure of this formula, so none was compared."], "structure": {"origin_choice": 2, "cell": {"a": 4.322, "c": 9.932}, "sites": [["La", "2c", 0.25, 0.25, 0.2776], ["Ni", "2c", 0.25, 0.25, 0.5879], ["Rh", "2a", 0.75, 0.25, 0], ["Sb", "2c", 0.25, 0.25, 0.8507], ["P", "2b", 0.75, 0.25, 0.5]], "relaxed_in": "r²SCAN", "before_relaxation": {"source": "a calculated one from the Open Quantum Materials Database", "space_group": "P4/nmm", "origin_choice": 2, "cell": {"a": 4.329, "c": 9.962}, "sites": [["La", "2c", 0.25, 0.25, 0.2776], ["Ni", "2c", 0.25, 0.25, 0.5889], ["Rh", "2a", 0.75, 0.25, 0], ["Sb", "2c", 0.25, 0.25, 0.8494], ["P", "2b", 0.75, 0.25, 0.5]]}}, "values": {"formation_energy_eV_per_atom": -1.007, "energy_above_hull_meV_per_atom": 40, "cohesive_energy_eV_per_atom": 5.0, "band_gap_eV": 0.0, "states_at_fermi_level_per_eV_per_atom": 0.36, "unenhanced_sommerfeld_coefficient_mJ_per_K2_per_mol_of_atoms": 0.86, "density_g_per_cm3": 8.11, "volume_Å3_per_atom": 18.56, "magnetic_order": "none", "formation_energy_with_spin_orbit_eV_per_atom": -1.006, "band_gap_with_spin_orbit_eV": 0.0, "states_at_fermi_level_with_spin_orbit_per_eV_per_atom": 0.36, "dimensions_of_bonding": 3, "is_polar": false, "nearest_neighbours_Å": {"Ni–P": 2.33, "Ni–Sb": 2.61, "Rh–Sb": 2.62, "La–Ni": 3.08}, "neighbours": {"La": "5 Ni (1 at 3.08 and 4 at 3.34 Å), 4 P at 3.09 Å, 4 Sb at 3.31 Å and 4 Rh at 3.50 Å", "Ni": "4 P at 2.33 Å, 1 Sb at 2.61 Å and 5 La (1 at 3.08 and 4 at 3.34 Å)", "Rh": "4 Sb at 2.62 Å, 4 Rh at 3.06 Å and 4 La at 3.50 Å", "Sb": "1 Ni at 2.61 Å, 4 Rh at 2.62 Å and 4 La at 3.31 Å", "P": "4 Ni at 2.33 Å and 4 La at 3.09 Å [PNi₄La₄ triangular dodecahedron]"}, "shortest_distances_of_other_pairs_Å": {"Ni–Ni": 3.52}, "lowest_mixture_of_other_formulas": [{"formula": "LaNi5P3", "space_group": "Cmcm", "share_of_atoms": 0.36, "formation_energy_eV_per_atom": -0.864, "structure_is_from": "the Materials Project"}, {"formula": "LaSb", "space_group": "Fm-3m", "share_of_atoms": 0.28, "formation_energy_eV_per_atom": -1.534, "structure_is_from": "the Materials Project"}, {"formula": "Rh2P", "space_group": "Fm-3m", "share_of_atoms": 0.24, "formation_energy_eV_per_atom": -0.844, "structure_is_from": "the Materials Project"}, {"formula": "La2Rh3Sb4", "space_group": "Pnma", "share_of_atoms": 0.09, "formation_energy_eV_per_atom": -0.991, "structure_is_by_analogy": true}, {"formula": "RhSb2", "space_group": "P2_1/c", "share_of_atoms": 0.03, "formation_energy_eV_per_atom": -0.505, "structure_is_from": "the Materials Project"}], "energy_above_that_mixture_meV_per_atom": 40}, "notes_on_the_results": {"notes": ["Through its 4 P, La shares a face with 1 Ni, edges with 4 La and 4 Ni, and corners with 4 La (La–P–La 89°) and 4 Ni. Through its 4 P, Ni shares a face with 1 La, edges with 4 La and 4 Ni, and corners with 4 La and 4 Ni (Ni–P–Ni 136°). That count leaves out Rh and Sb.", "The formation energy is relative to double hcp La, ferromagnetic fcc Ni, fcc Rh, rhombohedral Sb and black P (measured enthalpies usually start from red P or else from white P, which lies higher).", "No lower state came from starting with parallel or opposed spins. The first, coarse run had moments, which died in the relaxation."]}, "run_times": {"relaxation_and_ground_state": ["The learned potential PET-OMat, first guess at the structure, which DFT may not use (10 atoms): 10 s on 4 vCPUs (Intel Xeon).", "r²SCAN single point, 9 runs (10 atoms): from 9 s (200 k-points, light settings) to 32 s (192 k-points, spin-polarised, light settings) on 4 vCPUs (Intel Xeon), summing to 2.7 min.", "r²SCAN single point, 3 runs (20 atoms, spin-polarised, light settings): from 10 s (98 k-points) to 45 s (100 k-points) on 16 vCPUs, summing to 80 s.", "r²SCAN relaxation, 3 runs (10 atoms, 5 steps): from 10 s (196 k-points, spin-polarised) to 29 s (486 k-points) on 16 vCPUs (Intel Xeon), summing to 51 s.", "r²SCAN single point with band energies (10 atoms, 256 k-points, bands at 126 k-points): 8 s on 16 vCPUs (Intel Xeon).", "r²SCAN single point with density of states (10 atoms, 147 k-points, 1,176-point k-mesh for the density of states): 13 s on 4 vCPUs (Intel Xeon).", "r²SCAN+SOC single point with density of states (10 atoms, 147 k-points, 1,176-point k-mesh for the density of states): 16 s on 16 vCPUs (AMD EPYC).", "Together these used 54 vCPU-minutes."]}}